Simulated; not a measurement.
{"formula": "RaCa4Te5", "space_group": "C2/m", "property": "spin–orbit splittings at the band edges", "method": {"name": "r²SCAN with spin–orbit coupling", "program": "dft", "known_error": "In our tests on 11 semiconductors with no atom heavier than tellurium, r²SCAN's split-off energies were typically 5% under the measured ones (in Carrier and Wei, arXiv:cond-mat/0403409), while its gaps are usually too narrow, and its spin splittings have had only one test against measurement (Sakano et al., arXiv:1205.3005)."}, "notes": ["The bands, and so the gap, were made self-consistent with spin–orbit coupling, with no atom moved.", "The crystal has an inversion, which with time reversal keeps every level twofold, so no band's spins are split.", "Coordinates of k are in the reciprocal axes of the conventional cell.", "The remaining notes are on the crystal's structure and ground state.", "Nearly all the compounds of Ra from which the hull is built are copies of like elements' compounds, so a missing competing phase is likelier than usual.", "The gap in r²SCAN+rVV10 is typically 20 to 30% too narrow, by our tests.", "With spin–orbit coupling a gap in r²SCAN+rVV10 is usually too narrow, so it needn't be nearer the real one than the gap without."], "structure": {"cell": {"a": 15.311, "b": 4.603, "c": 11.362, "beta": 119.51}, "sites": [["Ra", "2a", 0, 0, 0], ["Ca", "4i", 0.2018, 0, 0.7898], ["Ca", "4i", 0.4049, 0, 0.6006], ["Te", "2c", 0, 0, 0.5], ["Te", "4i", 0.2071, 0, 0.3183], ["Te", "4i", 0.3875, 0, 0.1122]], "relaxed_in": "r²SCAN+rVV10", "starting_structure": "a guess, made by putting other elements into another crystal's structure, with its cell estimated from like compounds, by learned potentials and a fit to DFT's volumes"}, "values": {"r²SCAN_gap_without_the_coupling_eV": 1.94, "r²SCAN_gap_with_the_coupling_eV": 1.67, "valence_top_at": "Γ", "conduction_bottom_at": "zone-boundary point k = (1, 0, 0)", "valence_spin_splitting_meV": 0, "valence_spin_splitting_coefficient_α_eV_Å": 0, "conduction_spin_splitting_meV": 0, "conduction_spin_splitting_coefficient_α_eV_Å": 0}, "ground_state": {"method": "r²SCAN+rVV10", "program": "dft", "energy_above_hull_meV_per_atom": 42, "magnetic_order": "none"}, "notes_on_the_results": {"notes": ["Without the coupling, the valence edge at Γ has three levels within 26 meV. With it, the second pair of levels there lies 20 meV lower than the first, and the third 852 meV lower. The closest fit to one threefold level has a split-off energy of 841 meV. That doesn't count as a value, since without the coupling another level lies 717 meV lower, and the coupling here may be strong enough to mingle the two.", "Without the coupling, the conduction edge isn't a threefold level that lies clear of the other bands, so it gets no split-off energy."]}, "run_times": {"this_property": ["r²SCAN single point, 2 runs (10 atoms): 22 s (30 k-points) and 41 s (108 k-points) on 4 vCPUs (Intel Xeon).", "r²SCAN single point with band energies (10 atoms, 30 k-points, bands at 64 k-points): 13 s on 16 vCPUs (AMD EPYC).", "r²SCAN single point with band energies, 3 runs (10 atoms, 30 k-points): from 28 s (bands at 10 k-points) to 35 s (bands at 36 k-points) on 4 vCPUs (Intel Xeon), summing to 97 s.", "r²SCAN+SOC single point with band energies (10 atoms, 30 k-points, with a search for the band edges over many further k-points): 4.6 min on 16 vCPUs (AMD EPYC).", "Together these used 88 vCPU-minutes."]}}